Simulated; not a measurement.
{"series": "Hf through openings in monolayer 1H-WSe₂", "what_changes": "the opening", "about": "These values are gathered from the members' own records, and the series may have further members that aren't given here. A pair of members is compared in the methods that have both. The methods disagree on it if two put it in opposite orders, each by more than any stated margin, and it's otherwise too close to tell if one is within that margin. Signs are counted likewise. A percentage is null where the mean size is within the margin. Agreement between methods doesn't show that they're right.", "quantities": [{"quantity": "the barrier for one neutral atom to pass through, from where it lands on the upper face (0 where it falls into the opening; a low one can hide a deep trap, as it leaves out the energy to get away), in eV", "methods_and_checks": ["Plane-wave PAW DFT in our DFT code, on a neutral, free-standing sheet. r²SCAN+rVV10 (in TaS₂ and NbS₂, rev-vdW-DF2) relaxed the minima and paths, which the learned potential PET-MAD-S 1.6 proposed, and the other functionals are single points at its structures. The barriers are unchecked, as we found no measured one for a metal's passage through a known opening. Against related measurements, mostly on supported sheets or bulk crystals, r²SCAN+rVV10 missed two of our marks. Taking a top under the free atom's energy plus 0.3 eV as passable, it gave 4 of 5 reported outcomes (3 of them inferred with DFT's help), but not the only one that was blocked, Au at bilayer silica. For K on graphene it gave a binding 46% (0.46 eV) stronger, and a height just over 7% lower, than those on graphite, against marks of 25% and 7%. It met our marks on 6 bond lengths in graphene's holes (1.2% off on average; 4 are EXAFS fits of N-doped carbon powders) and on adatoms' sites and magnetism (5 of 6 right, but not Co's site). The search can miss a lower path or minimum. A second one, with other random starts and twice the effort, moved 5 of 58 random cases' barriers by over 0.1 eV: one down by 0.4 eV (53%), and four up by 8 to 14%. Another learned potential led DFT to a barrier over 0.1 eV lower in 2 of 27 (by 4 to 5%), and to such a deeper minimum in 1 of 28 (by 7% of its binding). Cells about twice as large moved 10 barriers by 0.05 eV on average (1.5% of their mean, but 45% of the smallest), and their binding energies by up to 7%, though the cases that depend most on the k-mesh weren't among them. In 4 cases VASP, on the same structures, differed by up to 0.02 eV in the barrier (at most 8%) and up to 0.13 eV in the binding energy (29% of that one)."], "members": [{"member": "O in place of one Se of the upper face", "note": "A trap lies on the path, out of which the atom has to climb about 2.9 eV in r²SCAN+rVV10, more than the barrier from above. On the way from below the atom meets a trap, out of which it has to climb about 2.7 eV in r²SCAN+rVV10, more than the barrier from that side. The highest hop stays outside the sheet, on one face, so the crossing itself is easier than the barrier. The top is a crossing of two electronic states, and not a smooth saddle. Other functionals would put that crossing elsewhere, so their single points there are probably too low.", "r²SCAN+rVV10": 2.3, "HSE06+rVV10": 2.5, "rev-vdW-DF2": 2.21, "RPBE": 1.92}, {"member": "no defect", "note": "A trap lies on the path, out of which the atom has to climb about 3.0 eV in r²SCAN+rVV10, more than the barrier from above. The highest hop stays outside the sheet, on one face, so the crossing itself is easier than the barrier. In r²SCAN+rVV10 the cell's moment is 4 μB at the upper landing and 2 at the top, so the barrier assumes that the spin changes freely on the way.", "r²SCAN+rVV10": 0.42, "HSE06+rVV10": 0.37, "rev-vdW-DF2": 0.35, "RPBE": 0.4}, {"member": "one Se vacancy in the upper face", "note": "On the way from below the atom meets a trap, out of which it has to climb about 3.2 eV in r²SCAN+rVV10, more than the barrier from that side. In r²SCAN+rVV10 the cell's moment is 0 μB at the upper landing and 2 at the top, so the barrier assumes that the spin changes freely on the way. In r²SCAN+rVV10 the opening holds the atom 4.8 eV more tightly than the perfect sheet does, so getting away costs more than passing.", "r²SCAN+rVV10": 4.54, "HSE06+rVV10": 4.86, "rev-vdW-DF2": 4.47, "RPBE": 4.3}, {"member": "one W vacancy", "note": "From above the atom relaxes as far as it does from below, so no barrier was found on the way in. What holds it back is the depth of its minimum. From below, another drop stopped further out, at a height of -2.3 Å and 7.3 eV higher in r²SCAN+rVV10, and the hop in from there wasn't climbed. In r²SCAN+rVV10 the opening holds the atom 11.4 eV more tightly than the perfect sheet does, so getting away costs more than passing.", "r²SCAN+rVV10": 0.0}, {"member": "two Se vacancies, one in each face and as close as they can be", "note": "In r²SCAN+rVV10 the opening holds the atom 4.0 eV more tightly than the perfect sheet does, so getting away costs more than passing.", "r²SCAN+rVV10": 3.08, "HSE06+rVV10": 3.15, "rev-vdW-DF2": 3.06, "RPBE": 3.28}, {"member": "two neighbouring Se vacancies in the upper face", "note": "In r²SCAN+rVV10 the opening holds the atom 5.0 eV more tightly than the perfect sheet does, so getting away costs more than passing.", "r²SCAN+rVV10": 4.46, "HSE06+rVV10": 4.71, "rev-vdW-DF2": 4.29, "RPBE": 4.22}, {"member": "a vacancy of one W and three of its Se neighbours (cut from the upper face)", "note": "From above the atom relaxes as far as it does from below, so no barrier was found on the way in. What holds it back is the depth of its minimum. From below, another drop stopped further out, at a height of -2.4 Å and 4.8 eV higher in r²SCAN+rVV10, and the hop in from there wasn't climbed. In r²SCAN+rVV10 the opening holds the atom 6.7 eV more tightly than the perfect sheet does, so getting away costs more than passing.", "r²SCAN+rVV10": 0.0}, {"member": "two neighbouring empty Se columns", "note": "In r²SCAN+rVV10 the opening holds the atom 4.8 eV more tightly than the perfect sheet does, so getting away costs more than passing.", "r²SCAN+rVV10": 1.41, "HSE06+rVV10": 1.33, "rev-vdW-DF2": 1.63, "RPBE": 1.79}]}, {"quantity": "the atom's binding energy in the deepest minimum that was found at the opening with the sheet's atoms in their places, from the free atom (positive where it binds), in eV", "methods_and_checks": ["Plane-wave PAW DFT in our DFT code, on a neutral, free-standing sheet. r²SCAN+rVV10 (in TaS₂ and NbS₂, rev-vdW-DF2) relaxed the minima and paths, which the learned potential PET-MAD-S 1.6 proposed, and the other functionals are single points at its structures. The barriers are unchecked, as we found no measured one for a metal's passage through a known opening. Against related measurements, mostly on supported sheets or bulk crystals, r²SCAN+rVV10 missed two of our marks. Taking a top under the free atom's energy plus 0.3 eV as passable, it gave 4 of 5 reported outcomes (3 of them inferred with DFT's help), but not the only one that was blocked, Au at bilayer silica. For K on graphene it gave a binding 46% (0.46 eV) stronger, and a height just over 7% lower, than those on graphite, against marks of 25% and 7%. It met our marks on 6 bond lengths in graphene's holes (1.2% off on average; 4 are EXAFS fits of N-doped carbon powders) and on adatoms' sites and magnetism (5 of 6 right, but not Co's site). The search can miss a lower path or minimum. A second one, with other random starts and twice the effort, moved 5 of 58 random cases' barriers by over 0.1 eV: one down by 0.4 eV (53%), and four up by 8 to 14%. Another learned potential led DFT to a barrier over 0.1 eV lower in 2 of 27 (by 4 to 5%), and to such a deeper minimum in 1 of 28 (by 7% of its binding). Cells about twice as large moved 10 barriers by 0.05 eV on average (1.5% of their mean, but 45% of the smallest), and their binding energies by up to 7%, though the cases that depend most on the k-mesh weren't among them. In 4 cases VASP, on the same structures, differed by up to 0.02 eV in the barrier (at most 8%) and up to 0.13 eV in the binding energy (29% of that one)."], "members": [{"member": "O in place of one Se of the upper face", "note": "In r²SCAN+rVV10 a minimum with an atom of the sheet out of its place lies 1.2 eV deeper. The top is a crossing of two electronic states, and not a smooth saddle. Other functionals would put that crossing elsewhere, so their single points there are probably too low.", "r²SCAN+rVV10": 3.78, "HSE06+rVV10": 3.87, "rev-vdW-DF2": 3.61, "RPBE": 2.67}, {"member": "no defect", "note": "In r²SCAN+rVV10 a minimum with an atom of the sheet out of its place lies 1.45 eV deeper. In its deepest minimum the guest has taken the site of one W, which it has pushed 1.9 Å away. That minimum still counts, as that atom keeps at least half of its bonds.", "r²SCAN+rVV10": 2.81, "HSE06+rVV10": 3.15, "rev-vdW-DF2": 2.41, "RPBE": 1.35}, {"member": "one Se vacancy in the upper face", "r²SCAN+rVV10": 6.54, "HSE06+rVV10": 6.74, "rev-vdW-DF2": 6.26, "RPBE": 5.37}, {"member": "one W vacancy", "r²SCAN+rVV10": 13.21, "HSE06+rVV10": 13.85, "rev-vdW-DF2": 12.4, "RPBE": 11.53}, {"member": "two Se vacancies, one in each face and as close as they can be", "r²SCAN+rVV10": 5.8, "HSE06+rVV10": 6.03, "rev-vdW-DF2": 5.54, "RPBE": 4.68}, {"member": "two neighbouring Se vacancies in the upper face", "r²SCAN+rVV10": 6.73, "HSE06+rVV10": 6.91, "rev-vdW-DF2": 6.46, "RPBE": 5.6}, {"member": "a vacancy of one W and three of its Se neighbours (cut from the upper face)", "r²SCAN+rVV10": 8.47, "HSE06+rVV10": 8.61, "rev-vdW-DF2": 8.2, "RPBE": 7.62}, {"member": "two neighbouring empty Se columns", "note": "In its deepest minimum the guest has taken the site of one W, which it has pushed 2.0 Å away. That minimum still counts, as that atom keeps at least half of its bonds.", "r²SCAN+rVV10": 6.58, "HSE06+rVV10": 6.87, "rev-vdW-DF2": 6.03, "RPBE": 5.15}]}]}